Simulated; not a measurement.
{"formula": "CaLaPtGa", "space_group": "Amm2", "property": "electric field gradients and quadrupole couplings", "method": {"name": "r²SCAN", "program": "dft", "known_error": "These runs use's own PAW data, which differ from the ground state's."}, "notes": ["The gradients are for atoms at rest. Vzz is the tensor's principal value of largest size. A coupling is the size of eQVzz/h, for the isotope's tabulated quadrupole moment Q (Stone, IAEA, INDC(NDS)-0833, 2021).", "Spin–orbit coupling is left out, which can move the gradients at and beside Pt. In our tests it moved some heavy elements' by next to nothing, and Bi's in Bi₂Se₃ by over half.", "We haven't compared a gradient at Pt with measurement, so the known error doesn't cover it."], "caution": "Some of these results are doubtful; see the notes after them.", "structure": {"cell": {"a": 4.207, "b": 4.191, "c": 11.613}, "sites": [["Ca", "2a", 0, 0, 0], ["La", "2b", 0.5, 0, 0.2849], ["Pt", "2a", 0, 0, 0.7149], ["Ga", "2b", 0.5, 0, 0.5742]], "relaxed_in": "r²SCAN", "starting_structure": "a calculated one from the Alexandria database"}, "values": {"sites": {"Ca": {"Vzz_1e21_V_per_m2": 0.62, "asymmetry": 0.19, "isotope": "43Ca", "quadrupole_coupling_size_MHz": 0.614, "highest_NQR_line_MHz": 0.131}, "La": {"Vzz_1e21_V_per_m2": -7.92, "asymmetry": 0.56, "isotope": "139La", "quadrupole_coupling_size_MHz": 39.5, "highest_NQR_line_MHz": 8.17}, "Pt": {"Vzz_1e21_V_per_m2": 33.3, "asymmetry": 0.47, "Vzz_axis": "along b"}, "Ga": {"Vzz_1e21_V_per_m2": -5.69, "asymmetry": 0.55, "isotope": "69Ga", "quadrupole_coupling_size_MHz": 23.5, "highest_NQR_line_MHz": 12.3}}}, "ground_state": {"method": "r²SCAN", "program": "dft", "energy_above_hull_meV_per_atom": 70, "magnetic_order": "none"}, "notes_on_the_results": {"notes": ["By Löwdin's projections in the DFT code, Pt's d orbitals hold 9.01 electrons, and dxy + dx²−y² − (dxz + dyz)/2 − dz² is −0.04, with z along the axis of Vzz. These counts move charge from anions to cations, so they compare only between sites with like neighbours, and to about 0.03 electron. A positive imbalance makes Vzz more positive, but uneven p orbitals, which aren't counted, often outweigh it.", "The gradient at Pt is what is left of large parts that cancel.", "At Ca, La and Ga, a coarser mesh of k-points may change the gradient by up to a quarter, or by 0.04 × 10²¹ V/m² where it is small."]}, "run_times": {"this_property": ["r²SCAN single point with electric field gradients (4 atoms, 10,164 k-points): 1.7 min on 16 vCPUs (Intel Xeon).", "r²SCAN single point with electric field gradients on a coarser k-mesh as a check (4 atoms, 3,822 k-points): 70 s on 4 vCPUs (Intel Xeon).", "r²SCAN single point (4 atoms, 2,112 k-points): 53 s on 4 vCPUs (AMD EPYC).", "Together these used 35 vCPU-minutes."]}}